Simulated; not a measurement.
{"formula": "InVO4", "space_group": "Cmcm", "property": "barrier to an ion's migration", "of": {"ion": "In", "charge": 3, "mechanism": "vacancy", "path": "the easiest that leads in all three directions"}, "method": {"name": "r²SCAN in a supercell, on paths from nudged elastic bands in the learned potential PET-MAD", "program": "The DFT code, with UPET 0.3.1 and ASE 3.30 for the paths"}, "notes": ["The barrier is the least energy, above the lowest form of one isolated vacancy, at which the hops that were found join into one network in three directions. The energy to make the vacancy, its binding to other defects, and zero-point motion are left out.", "The supercell has 48 atoms and repeats every 8.8 Å, with the crystal's lattice held. The vacancy is made by removing In³⁺, against a uniform background charge, so no polaron goes with it. A real vacancy may take a lower charge than that.", "The potential's own values come from structures that the learned potential PET-MAD relaxed and DFT didn't. The potential was trained on r²SCAN, and has no notion of charge.", "The limiting hop is that of DFT's path, and needn't be the one that sets the potential's own barrier.", "Within one search, any second potential only recalculates the energies, with no atom moved, and its figures aren't given here.", "Fixed settings of the search for hops, unless a run says otherwise: BFGS relaxes the defect's forms to 0.015 eV/Å or for 150 steps, whichever comes first. A band starts with 5 to 9 images between its ends, and has springs of 1 eV/Å² and the improved tangent. FIRE moves it to 0.3 eV/Å or for 25 steps, and then, with its top image climbing and looser limits for the others, to 0.04 eV/Å or for 80 steps. A band that passes a resting place is split there. A top image that hasn't settled is then moved on its own, by BFGS. A hop is given up if its ends relax to other places, if over 0.12 eV/Å is left on its top image, or if an atom jumps over 2.2 Å between images. In a larger cell BFGS relaxes each form and saddle to 0.01 eV/Å or for 110 steps, with a saddle kept from moving along its band. Any band still running 120 minutes into the search is stopped, and so is any relaxation at 180 minutes.", "Fixed settings of DFT's correction of a hop: it takes up to 10 quasi-Newton steps, which start from the potential's force constants and move no atom over 0.2 Å. They end once the next is predicted to change the energy by under 0.02 eV, or 0.06 after the last that is allowed, and that change is added. A saddle whose first forces reach 0.15 eV/Å (rms) is also tested by a step off it, if any step is left.", "The remaining notes are on the crystal's structure and ground state.", "In our tests on thirteen oxides of pentavalent V, the gap in r²SCAN was from 13% narrower than the measured one to 30% wider, and more often wider."], "caution": "Some of these results are doubtful; see the notes after them.", "structure": {"cell": {"a": 5.745, "b": 8.523, "c": 6.645}, "sites": [["In", "4a", 0, 0, 0], ["V", "4c", 0, 0.3599, 0.25], ["O", "8f", 0, 0.248, 0.0458], ["O", "8g", 0.2431, 0.9752, 0.25]], "relaxed_in": "r²SCAN", "starting_structure": "a measured one from the Crystallography Open Database"}, "values": {"barrier_in_all_three_directions_eV": 3.4, "hops_calculated_in_DFT": [{"between": "two In sites", "length_Å": 3.32, "direction": "along c", "saddle_above_the_lowest_form_eV": 1.94}, {"between": "two In sites", "length_Å": 5.14, "direction": "along ⟨110⟩", "saddle_above_the_lowest_form_eV": 3.4}, {"between": "two In sites", "length_Å": 6.12, "direction": "along ⟨111⟩", "saddle_above_the_lowest_form_eV": 3.89}], "energy_above_the_lowest_form_eV": {"the plain vacancy": 0.0, "the form that turned up along a path": 0.0}, "neighbours_of_the_moving_ion": {"at_the_limiting_saddle": "3 O at 2.01 to 2.05 Å, 2 more O at 2.43 to 2.58 Å and 2 V at 2.70 to 2.92 Å", "nearest_other_atom_there": "O at 2.80 Å", "nearest_O_there_had_they_not_moved": "1.77 to 1.91 Å", "nearest_O_when_it_is_on_its_lattice_site": "6 at 2.14 to 2.18 Å"}, "by_the_learned_potential_alone": {"barrier_in_all_three_directions_without_size_correction_eV": null, "energies_along_the_limiting_hop_without_size_correction_eV": [1.21, 1.28, 1.36, 0.59, 0.0, 0.6, 1.32, 0.8, 1.07, 1.73, 1.23, 0.58, 0.01, 0.61, 1.36, 1.29, 1.21], "limiting_hop_bows_by_Å": 1.6}}, "ground_state": {"method": "r²SCAN", "program": "dft", "energy_above_hull_meV_per_atom": 0, "magnetic_order": "none"}, "notes_on_the_results": {"notes": ["As the potential relaxes it in this supercell, without DFT, the vacancy can rest in several forms. The lowest turned up only along one of the paths, and is on a single site. Another, which is 1.21 eV higher, is on a single site too, with the atoms round it relaxed differently. As DFT relaxed the form that turned up along a path, an atom moved 0.8 Å, so its energy may be another form's.", "The barrier isn't corrected for the strain between the defect and its periodic copies, which is often worth 0.1 eV. The potential's correction, from a cell of 288 atoms (16.8 Å), wasn't applied, since the potential is too far from r²SCAN here. By a sum over point charges, the charge's interaction with its copies makes the barrier too high by about 4.6 eV divided by the static permittivity, which wasn't calculated.", "In the potential, and before any correction for the cell's size, the limiting hop has a resting place on the way, 1.73 eV below the saddle.", "On the potential's vacancy and saddle, r²SCAN found forces of 0.61 eV/Å (rms). Relaxing them in r²SCAN moved atoms by up to 0.81 Å. That took 1 step for the vacancy and 10 steps for the saddle.", "The easiest path, which crosses the crystal along c, takes 1.94 eV, by a calculation that rests partly on structures which only the potential relaxed.", "The potential's own barrier has no value, since the vacancy's forms shift against each other by 2.46 eV between supercells of 48 and 288 atoms. Taken as they stand, its energies give 2.77 eV in this supercell.", "The search follows a limited number of forms and hops, and can miss a lower path. Of 4 candidate hops, 3 were followed to a saddle."]}, "run_times": {"this_property": ["The learned potential PET-MAD, relaxations and nudged elastic bands for a vacancy's hops (47 atoms, at least 3 paths, minima and saddles relaxed again with 287 atoms): 18 min on 16 vCPUs (AMD EPYC).", "The learned potential PET-MAD, finite-difference Hessian to precondition DFT's steps, 5 runs (47 atoms): 21 to 29 s each on 4 vCPUs, summing to 2.0 min.", "r²SCAN single point, 35 runs (47 atoms, 1 k-point, charged cell): 6 to 14 s each on 4 vCPUs (AMD EPYC), summing to 6.6 min.", "Together these used 5.3 vCPU-hours."]}}